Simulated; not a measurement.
{"step": "COOH* → CO* + OH*", "face": "Ru(10-11)", "about": "Part of a network of reactions for the thermal atomic layer deposition of Ru on itself. The slab was cut from the crystal at rev-vdW-DF2's lattice (a = 2.711, c = 4.276 Å), and is 6.5 Å thick, with its lowest 50% of atoms held. In rev-vdW-DF2 its surface energy is 10% above that of the lowest face that was tried, (0001). In rev-vdW-DF2's tests of this slab with Cl, CO and an adatom, a finer k-mesh than the energies' moved an energy of adsorption by up to 0.02 eV (1.0%), a wider cell (where the site was the same) by 0.008 eV (0.4%), and more held layers by 0.09 eV (4.8%), where the percentages are of those energies' mean size.", "method": "Plane-wave PAW DFT in our DFT code. rev-vdW-DF2 made the structures and vibrations, from starts that learned potentials proposed, and r²SCAN+rVV10, optB88-vdW and RPBE are single points on those structures. optB88-vdW is close kin to rev-vdW-DF2, so their agreement shows little, and RPBE has no dispersion, so it binds large fragments too weakly. A star marks what is adsorbed. Each fragment is alone in its cell on a clean face, where a film that grows is crowded and rough. Energies are electronic, with no zero-point energy unless they say so. The slab is Ru56, with its lowest 28 atoms held, in a cell of 0.93 nm² by 22.5 Å, with a dipole correction. Its k-mesh is 2×2 shifted for structures and 3×3 for energies, which are extrapolated from a Gaussian smearing of 0.2 eV. Each energy had a search for lower electronic states. rev-vdW-DF2's also tested for a magnet, and the other methods have spin only where it found one. Wavenumbers are with the slab held still, so by the reduced mass the stretch of a bond to one of its atoms is too low, by up to about half where that atom is much the lighter. Reactants and products are each at their lowest found, and apart, from runs that aren't among those timed here. Atoms count as bonded within 1.22 times the sum of their covalent radii plus 0.1 Å, and hollows of different stacking aren't told apart.", "search": "The learned potential PET-MAD began 18 scans and 40 guesses with the bonds half made, and refined the lowest, which it also tried at 24 other places. Another learned potential climbed from 32 copies of the lowest tops. DFT tried 4 of the lowest paths, and a lower one may exist. Moves between sites and conformers are taken to be faster than the step. One calculator jumped between all these structures, which is the likely cause of any warning on its trajectory's energy.", "known_errors": ["Against 15 barriers of small molecules on Ru, Rh, Ir and NiAl, derived from measurements (three are those of functionals that match molecular beams, one of them RPBE), the mean absolute error was 0.41 eV (46% of the mean size) in rev-vdW-DF2, 0.50 (55%) in r²SCAN+rVV10, 0.35 (39%) in optB88-vdW and 0.16 (18%) in RPBE. On average rev-vdW-DF2 put the 7 from the gas 0.56 eV (77%) too low, the 5 splittings on the surface 0.29 eV (31%) too low and the 3 recombinations 0.28 eV (22%) too high. In rev-vdW-DF2, 29 differences between them of over 0.2 eV (0.87 on average) were 58% off, and 86% had the right sign. So rev-vdW-DF2 missed our pass mark (0.2 eV and 25%, with differences under 50% off and 85% right in sign). RPBE met it. Trends between faces are barely tested. No measured case had a halogen, a precursor or a large ligand, or was on Mo or a silicide.", "A random 162 steps were searched again on PET-MAD alone, about three times as hard and from another seed. In rev-vdW-DF2 its top was over 0.1 eV lower (about 14% of a typical barrier) in 24, and that much higher in 11. Only 10 of the lower ones were converged saddles that lead to the products, and those were at most 0.5 eV lower.", "As a test of the program alone, VASP made r²SCAN+rVV10 single points on the same structures for 1099 steps of smaller fragments without spin. Its barriers differed from our DFT code's by a mean 0.004 eV (0.6% of their mean size), and by at most 0.03."], "outcome": "The top is a saddle that was converged on DFT's forces, with a negative curvature along its mode. DFT relaxations from its two sides gave the structures before and after it. Those could stop at 0.05 eV/Å, so either may be a shelf and no true minimum.", "top_above_the_reactants_eV": {"rev-vdW-DF2": 0.55, "r²SCAN+rVV10": 0.59, "optB88-vdW": 0.47, "RPBE": 0.36, "range": "0.23 eV, 47% of their mean size (0.12 eV without RPBE)"}, "reaction_energy_eV": {"rev-vdW-DF2": -1.0, "r²SCAN+rVV10": -1.09, "optB88-vdW": -0.99, "RPBE": -0.98, "range": "0.11 eV, 11% of their mean size (0.10 eV without RPBE)", "signs": "agree"}, "rates": {"about": "By transition-state theory, at kT/h over the highest in free energy of the top and the two sides, with no tunnelling, diffusion or count of equivalent paths. Where two fragments meet, a constant is per site, and is to be multiplied by both coverages. The adsorbate's atoms vibrate harmonically on a rigid slab, with imaginary modes and those under 50 cm⁻¹ raised to that, which understates the entropy of what is loosely bound.", "°C": [200, 300, 400], "forward": {"rev-vdW-DF2_zero_point_change_to_the_top_eV": -0.05, "rev-vdW-DF2_prefactor_over_the_top_at_300_°C_per_s": "6.8e+13", "log10_rate_constant_per_s": {"rev-vdW-DF2": [8.4, 9.4, 10.2], "r²SCAN+rVV10": [8.0, 9.1, 9.9], "optB88-vdW": [9.3, 10.1, 10.8], "RPBE": [10.5, 11.1, 11.6], "range": [2.5, 2.0, 1.7], "range_without_RPBE": [1.3, 1.0, 0.9]}}, "backward": {"rev-vdW-DF2_zero_point_change_to_the_top_eV": 0.03, "rev-vdW-DF2_prefactor_over_the_top_at_300_°C_per_s": "1.6e+13", "log10_rate_constant_per_s": {"rev-vdW-DF2": [-3.7, -0.7, 1.3], "r²SCAN+rVV10": [-5.0, -1.8, 0.4], "optB88-vdW": [-2.7, 0.1, 2.0], "RPBE": [-1.3, 1.2, 3.0], "range": [3.7, 3.0, 2.6], "range_without_RPBE": [2.3, 1.9, 1.6]}}}, "in_rev-vdW-DF2": {"apart": {"COOH*": "O to 2 Ru; C to 2 Ru", "CO*": "C to 4 Ru", "OH*": "O to 3 Ru"}, "along_the_path": {"before": {"eV_against_the_top_on_the_structures_mesh": -0.03, "parting_C2–O3_Å": 1.49, "bonded": "C to 1 Ru; O to 1 Ru"}, "top": {"eV_against_the_top_on_the_structures_mesh": 0.0, "parting_C2–O3_Å": 1.68, "bonded": "C to 1 Ru; O to 1 Ru"}, "after": {"eV_against_the_top_on_the_structures_mesh": -0.83, "parting_C2–O3_Å": 3.23, "bonded": "C to 1 Ru; O to 1 Ru"}}, "at_the_top": {"bonds_to_the_slab_Å": {"C2–Ru(s)": [2.02], "O3–Ru(s)": [2.11]}, "own_bonds_Å": {"O1–C2": 1.18, "C2–O3": 1.68, "O3–H4": 0.98}, "bader_charge_e": -0.5, "bader_charges_e": {"O1": -1.13, "C2": 1.04, "O3": -0.97, "H4": 0.56}, "work_function_eV": {"clean": 5.2, "with_it": 5.21}, "d_band_centre_of_the_bonded_atoms_when_clean_eV": -1.38, "largest_move_of_a_slab_atom_Å": 0.08, "wavenumbers_cm-1": "286i 43 74 141 271 360 402 515 621 911 1783 3564", "structure_Å": "O1 0.00 0.00 2.73; C2 0.65 -0.01 1.74; O3 2.24 0.46 2.02; H4 2.24 1.13 2.73; Ru(s) 0.54 -0.38 -0.24; Ru(s) 2.81 0.99 0.06"}}, "run_times": ["a search for a fragment's poses with the learned potential PET-MAD (60 atoms): 838 s on 16 vCPUs (Intel Xeon).", "a search for a step's saddles with the learned potential PET-MAD (60 atoms): 1,103 s on 16 vCPUs (Intel Xeon).", "rev-vdW-DF2 search for a saddle and its ends in our DFT code, with the learned potential PET-MAD choosing the steps, 2 runs (60 atoms): 319 to 482 s each on 16 vCPUs (AMD EPYC, Intel Xeon).", "rev-vdW-DF2 relaxation of a slab in our DFT code (56 atoms): 27 s on 16 vCPUs (AMD EPYC).", "rev-vdW-DF2 single point on a slab in our DFT code, with a search for lower electronic states, 3 runs (56 to 60 atoms): 19 to 414 s each on 16 vCPUs (AMD EPYC, Intel Xeon).", "r²SCAN+rVV10 single point on a slab in our DFT code, with a search for lower electronic states, 2 runs (56 to 60 atoms): 134 to 346 s each on 16 vCPUs (AMD EPYC, Intel Xeon).", "optB88-vdW single point on a slab in our DFT code, with a search for lower electronic states, 2 runs (56 to 60 atoms): 45 to 54 s each on 16 vCPUs (AMD EPYC).", "RPBE single point on a slab in our DFT code, with a search for lower electronic states, 2 runs (56 to 60 atoms): 26 to 65 s each on 16 vCPUs (AMD EPYC, Intel Xeon).", "searches for saddles and their ends with a learned potential, and not DFT (60 atoms): 21 s on one shared H100.", "rev-vdW-DF2 force constants of an adsorbate by finite differences in our DFT code (60 atoms): 316 s on 16 vCPUs (Intel Xeon)."]}